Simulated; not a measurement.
{"formula": "Bi12GeO20", "space_group": "I23", "property": "vacancy", "of": {"defect": "Bi vacancy", "charge": 0}, "method": {"name": "r²SCAN supercell, relaxed in a fixed cell", "program": "dft", "known_error": "In 25 pure metals the vacancy's energy was 0.3 eV from the measured one on average and up to 1.1 eV off, and five vacancies other than O's in compounds with a gap were 0.2 to 1.1 eV too low; no alloy or metallic compound was checked, and of magnetic compounds only two oxides, whose O vacancies were 0.3 and 0.9 eV too high."}, "notes": ["It is in a supercell of 66 atoms that repeats every 10.2 Å.", "In the compound the chemical potential of Bi is at most its element's, and wherever it is lower, the vacancy costs less by as much.", "Only the neutral defect was calculated, though in a crystal with a gap a charged one may cost less.", "The values leave out spin–orbit coupling.", "The remaining notes are on the crystal's structure and ground state.", "With spin–orbit coupling a gap in r²SCAN is usually too narrow, so it needn't be nearer the real one than the gap without."], "caution": "The crystal's structure or ground state is in some doubt; see the notes after the results.", "structure": {"cell": {"a": 10.191}, "sites": [["Bi", "24f", 0.0165, 0.1762, 0.6813], ["Ge", "2a", 0, 0, 0], ["O", "8c", 0.1004, 0.1004, 0.1004], ["O", "8c", 0.3049, 0.3049, 0.3049], ["O", "24f", 0.0127, 0.3663, 0.2514]], "relaxed_in": "r²SCAN", "starting_structure": "a measured one from the Crystallography Open Database"}, "values": {"formation_energy_with_its_atom_put_in_its_element_eV": 5.51, "the_same_with_no_atom_moved_eV": 8.37, "element_as": "rhombohedral Bi (space group R-3m)", "change_of_net_moment_muB": 1.0}, "ground_state": {"method": "r²SCAN", "program": "dft", "energy_above_hull_meV_per_atom": 0, "magnetic_order": "none"}, "notes_on_the_results": {"notes": ["Relaxing moves the nearest atoms: 3 O by between 0.98 Å inwards and 0.37 Å outwards. That counts only the distance from the site, and the whole move is up to 1.68 Å. The distances that shorten by 0.4 Å or more, to under 3.6 Å, are 1 O–O from 2.80 to 1.33 Å, 1 Bi–O from 2.64 to 2.18 Å, 1 Bi–O from 3.11 to 2.56 Å, 1 Bi–O from 4.97 to 3.46 Å, 1 Bi–O from 4.76 to 3.57 Å and 1 O–O from 4.85 to 3.25 Å.", "The crystal's gap in r²SCAN is 2.94 eV, and the vacancy leaves 1.0 electrons in it, about 0.6 eV above the valence band, and 1.0 empty states in it, about 2.0 eV above the valence band. Further filled levels lie up to about 0.2 eV above the valence band.", "A learned potential (PET-OMat) gave DFT its first guess. It also pushed the atoms around this vacancy to look for other minima, and the lowest that it reached in that way led DFT to a higher form. Four further starting structures for DFT had a new bond between two of the vacancy's anions. One of those gave the lowest form. Also relaxed: the same site from its first guess, 0.17 eV higher (its largest move is O's 1.96 Å, its shortest new contact is Bi–O at 2.05 Å and its highest filled level lies about 0.4 eV above the valence band); the same site from a pushed guess, 0.38 eV higher (its largest move is O's 1.58 Å and its shortest new contact is O–O at 1.32 Å); the same site from a starting structure with bonded anions, 0.71 eV higher (its largest move is O's 1.36 Å and its shortest new contact is O–O at 1.31 Å); the same site from the undistorted crystal, 1.29 eV higher; the same site from a starting structure with bonded anions, 1.41 eV higher.", "The remaining notes are on the crystal's structure and ground state.", "The ground state's band edges weren't searched for again with spin–orbit coupling, so its gap with that may be too wide.", "Without spin–orbit coupling, a wide gap in r²SCAN of an oxide of Bi is typically within about 10% of the measured edge of absorption."]}, "run_times": {"this_property": ["The learned potential PET-OMat, relaxations of a supercell with a vacancy (65 atoms, 1 defect position): 1.9 min on 16 vCPUs (AMD EPYC).", "r²SCAN relaxation in a fixed cell, 15 runs (2×2×2 k-mesh): from 48 s (66 atoms, 6 steps) to 3.5 min (65 atoms, spin-polarised, 14 steps) on 16 vCPUs (AMD EPYC), summing to 27 min.", "r²SCAN single point, 17 runs (65 atoms, spin-polarised): from 40 s (2×2×2 k-mesh) to 2.6 min (3×3×3 k-mesh) on 16 vCPUs (AMD EPYC), summing to 15 min.", "r²SCAN single point, 2 runs (33 atoms): 23 s (16 k-points) and 36 s (54 k-points) on 4 vCPUs (AMD EPYC).", "Together these used 12 vCPU-hours.", "Its runs, timed or not, include those on the perfect crystal, but not any shared ones behind its element's energy."]}}